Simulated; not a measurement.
{"formula": "InAs", "space_group": "F-43m", "property": "point defect", "of": {"defect": "interstitial Ti"}, "method": {"name": "HSE06 supercell at one k-point, with the atoms relaxed from where r²SCAN+rVV10 left them after a search in PBEsol, and corrected for its size", "program": "VASP 6.6.1, with our DFT code for the band gap and the permittivities, and pydefect 0.10.1 for the correction", "known_error": "Twelve levels of V to Ni in five semiconductors, none an oxide or halide, lay 0.2 eV too near the valence band on average and up to 0.75; those tests had no relaxation in the hybrid. This method failed a later check on impurities of many sorts, though it would have passed without the cases in Ge. It missed 11 of 52 measured levels, and we allowed at most a fifth. With each missed one put at a band edge, it was off by 17% of the gap on average, and a guess of mid-gap by 24%. That leaves out 54 more, which it hadn't settled or hadn't been run for. Of the 33 in hosts other than Ge it missed 2, and was off by 9%, against that guess's 24%."}, "notes": ["Charges from +4 to −4 were calculated, in a supercell of 54 atoms whose images lie 12.9 Å apart. There, at one mean-value k-point, away from Γ, VASP relaxed 29 defect structures with PBEsol, and then, with r²SCAN+rVV10, the best at each charge that the defect held. A relaxation stops, often at its first step in the second functional, once it is predicted to gain under 4 meV more in the first or 8 meV in the second, and that gain is counted. One that runs out of steps may have up to 50 meV left. The size correction (after Kumagai and Oba) uses a static permittivity of 14.9, from our DFT code's perturbation theory with r²SCAN. That functional gives this crystal a direct gap of only 0.15 eV, so the permittivity is a rough one, from a coarse k-mesh that avoids the points of high symmetry.", "Each charge's spin was chosen at a k-point that splits degenerate levels, and in PBEsol unless another came close there, so a higher one may be the true one. Only its likeliest places were calculated, so a lower one may have been missed. Only the nearest neighbours are listed, so longer bonds may be left out."], "caution": "Some of these results are doubtful; see the notes after them.", "structure": {"cell": {"a": 6.082}, "sites": [["In", "4a", 0, 0, 0], ["As", "4c", 0.25, 0.25, 0.25]], "relaxed_in": "r²SCAN+rVV10", "starting_structure": "a measured one from the Crystallography Open Database"}, "values": {}, "ground_state": {"method": "r²SCAN+rVV10", "program": "our DFT code", "energy_above_hull_meV_per_atom": 0, "magnetic_order": "none"}, "notes_on_the_results": {"notes": ["The defect's levels aren't settled, since at a charge of −4 the whole cell rearranged. Started from the same rearrangement, the perfect supercell gains nothing that matters in PBEsol, so the rearrangement is the defect's own, and reaches too far for this cell. The study goes on without counting those runs of the defect, so none of the numbers below is settled. That leaves no calculated state at a charge of −4, though one there may be stable. It may lie far lower, so any formation energy below may be far too high, and any charge beyond those that were calculated is a guess.", "VASP then relaxed the perfect cell and ten of the defect's structures in HSE06, on the same lattice but without dispersion forces. The perfect cell's atoms hardly moved. The valence-band top is the perfect cell's highest level, moved by r²SCAN's step from its k-point to the true top, and the gap of 0.4 eV is HSE06's by our DFT code.", "As the Fermi level rises through the gap, the defect's charge goes from +3 to +2, then +1, then 0. (+3/+2) lies 0.35 eV above the valence-band top and 0.08 eV below the conduction-band bottom. (+2/+1) isn't settled: at a charge of +1, a further electron may well be held like the one before it, but this method can't show by how much. (+1/0) isn't settled: at a charge of +1, a further electron may well be held like the one before it, but this method can't show by how much. It isn't known whether the defect can turn negative.", "Counting from the valence-band top, the study from r²SCAN+rVV10's energies, in the same gap, has (+3/+2) at 0.34 eV; (+2/+1) not settled; (+1/0) not settled.", "At a charge of +3, with one unpaired electron and 81% of the atoms' spin on one Ti, it has 4 As at 2.57 Å. At a charge of +2, with two unpaired electrons and 85% of the atoms' spin on one Ti, it has 4 As at 2.58 to 2.67 Å.", "The defect's own relaxation in HSE06 gained 0.02 eV at +4, 0.01 eV at +3, 0.01 eV at +2, 0.02 eV at +1, 0.01 eV at 0, 0.09 eV at −1, 0.04 eV at −2 and 0.06 eV at −3.", "At a charge of −2 and −4 at least one starting structure didn't settle, or rearranged the whole cell, and is left out. Where Ti has a partly filled d or f shell, its levels are less sure, since its starting structures and spins come from semilocal functionals, and a hybrid too can misplace such a shell.", "These further numbers aren't settled. A state at a charge of −4 isn't counted, since the whole cell rearranged before the hybrid's own relaxation. If it is counted, then by HSE06's own states, at +4, +3, +2, +1, 0, −1, −2, −3 and −4, (+2/+1) lies 0.86 eV inside the conduction band, (+1/0) lies 1.48 eV inside the conduction band and the uncounted state at a charge of −4 misses being stable by 8.95 eV.", "No functional gave this defect settled charges or levels, so there are none to compare.", "Across a series of dopants between the atoms in this crystal, r²SCAN+rVV10 and HSE06 only partly agree on the trend of the levels that both give as values. Among 6 dopants, 15 pairs of those levels have the same charges and lie at least 5% of the gap apart in some functional, and both put 11 of these pairs in the same order. That leaves out any level that one of them doesn't settle, on which they may agree less. On whether a dopant can turn positive, negative, both or neither anywhere in the gap, they agree for 11 of the 11 whose stable charges both give. DD-RSH-CAM has too few of those levels to be compared.", "The remaining notes are on the crystal's structure and ground state.", "In r²SCAN+rVV10, a gap as narrow as this crystal's is often half the real one, or less."]}, "run_times": {"this_property": ["Our DFT code, r²SCAN single point, 2 runs (2 atoms): 2 s (6×6×6 k-mesh) and 6 s (9×9×9 k-mesh) on 4 vCPUs (AMD EPYC 9R45).", "Our DFT code, r²SCAN single point with band energies, 4 runs (2 atoms, 7×7×7 k-mesh): from 3 s (bands at 2 k-points) to 5 s (bands at 4 k-points) on 4 vCPUs, summing to 16 s.", "Our DFT code, HSE06 single point with band energies, 2 runs (2 atoms, 7×7×7 k-mesh): 5 s (bands at 1 k-point) and 17 s (bands at 2 k-points) on 16 vCPUs (AMD EPYC).", "Our DFT code, r²SCAN DFPT permittivity and Born charges with their ground state (2 atoms, 5×5×5 k-mesh): 16 s on 4 vCPUs (Intel Xeon Platinum 8488C).", "Our DFT code, r²SCAN DFPT Γ-point phonons with their ground state (2 atoms, 5×5×5 k-mesh): 31 s on 4 vCPUs (Intel Xeon Platinum 8259CL).", "pydefect, finite-size charge corrections, 44 runs: 2 to 4 s each on 4 vCPUs, summing to 1.8 min.", "Its runs, timed or not, include those on the perfect crystal, and the semilocal search for the defect's structures."]}}